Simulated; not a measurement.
{"formula": "K2S", "space_group": "Fm-3m", "property": "the band gap as a Kohn–Sham gap plus an explicit derivative discontinuity", "method": {"name": "the GLLB-SC potential, starting from the crystal as relaxed in r²SCAN+rVV10", "program": "GPAW 26.7.0", "run_in": "GLLB-SC", "in_general": "Kuisma and colleagues' potential (2010) models exact exchange, and jumps when an electron is added. It runs self-consistently on the ground state's structure, in any antiferromagnetic order, without spin–orbit coupling. Against measured gaps (Tran and Blaha's list, 2017), at measured cells, ours err by 0.35 eV without bias for 29 common s–p semiconductors. They average 0.8 eV too high for 19 wide-gap insulators, and 0.9 too low for four copper(I) compounds. GPAW gives the levels and the discontinuity, and our own scripts find the band edges. Any check in JDFTx uses pseudopotentials from an atomic solver of our own, since it can't read GPAW's files."}, "structure": {"cell": {"a": 7.358}, "sites": [["K", "8c", 0.25, 0.25, 0.25], ["S", "4a", 0, 0, 0]], "relaxed_in": "r²SCAN+rVV10", "starting_structure": "a measured one from the Crystallography Open Database"}, "values": {"band_gap_in_GLLB-SC_in_eV": 6.08, "excess_of_the_least_direct_gap_over_the_band_gap_in_GLLB-SC_in_eV": 0.18}, "notes_on_the_results": {"notes": ["Band gap in GLLB-SC, by GPAW, on the structure that r²SCAN+rVV10 gave: 6.08 eV, indirect, from X to Γ. The least direct gap is 6.26 eV, at Γ.", "The Kohn–Sham levels lie 3.87 eV apart, and the derivative discontinuity raises the empty ones by 2.22 eV.", "Band gap in r²SCAN+rVV10 itself, by our DFT code in the ground state: 2.69 eV, indirect, from X to Γ."]}, "run_times": {"this_calculation": ["GPAW, GLLB-SC ground state and band-edge search (3 atoms, 5×5×5 k-mesh): 39 s on 16 vCPUs (AMD EPYC)."]}}